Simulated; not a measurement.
{"formula": "NbO(PO4)", "space_group": "P4/n", "property": "spin–orbit splittings at the band edges", "method": {"name": "r²SCAN with spin–orbit coupling", "program": "dft", "known_error": "In our tests on 11 semiconductors with no atom heavier than tellurium, r²SCAN's split-off energies were typically 5% under the measured ones (in Carrier and Wei, arXiv:cond-mat/0403409), while its gaps are usually too narrow, and its spin splittings have had only one test against measurement (Sakano et al., arXiv:1205.3005)."}, "notes": ["The bands, and so the gap, were made self-consistent with spin–orbit coupling, with no atom moved.", "The crystal has an inversion, which with time reversal keeps every level twofold, so no band's spins are split.", "Coordinates of k are in the reciprocal axes of the conventional cell.", "The remaining notes are on the crystal's structure and ground state.", "In a wide-gap oxide of Ti, V, Nb, Ta, Mo or W, the gap in r²SCAN is typically 0 to 15% below the measured edge of absorption, by our tests."], "values": {"r²SCAN_gap_without_the_coupling_eV": 3.82, "r²SCAN_gap_with_the_coupling_eV": 3.82, "valence_top_at": "Γ", "conduction_bottom_at": "near k = (0.49, 0.49, 0)", "valence_spin_splitting_meV": 0, "valence_spin_splitting_coefficient_α_eV_Å": 0, "conduction_spin_splitting_meV": 0, "conduction_spin_splitting_coefficient_α_eV_Å": 0}, "structure": {"origin_choice": 2, "cell": {"a": 6.419, "c": 4.103}, "sites": [["Nb", "2c", 0.25, 0.25, 0.2813], ["P", "2a", 0.25, 0.75, 0], ["O", "2c", 0.25, 0.25, 0.7097], ["O", "8g", 0.0561, 0.73, 0.786]], "relaxed_in": "r²SCAN", "starting_structure": "a measured one from the Crystallography Open Database"}, "ground_state": {"method": "r²SCAN", "program": "dft", "energy_above_hull_meV_per_atom": 0, "magnetic_order": "none"}, "notes_on_the_results": {"notes": ["Without the coupling, neither edge is a threefold level that lies clear of the other bands, so no split-off energy is given."]}, "run_times": {"this_property": ["r²SCAN+SOC single point with band energies (14 atoms, 54 k-points, with a search for the band edges): 2.7 min on 16 vCPUs (Intel Xeon)."]}}